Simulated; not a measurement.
{"formula": "Nb3B2", "space_group": "P4/mbm", "property": "optical response and colour of a metal", "method": {"name": "r²SCAN", "program": "dft", "known_error": "In our tests on 21 metals, its reflectance near 633 nm missed the measured one by 4 percentage points in the median, but by 19 to 28 in copper, TiN and AuAl₂, and in an earlier test by 38 in VN."}, "notes": ["The spectrum is that of independent particles, without local fields or spin–orbit coupling. The free electrons' damping isn't calculated, but taken as 0.1 eV. The transitions between bands are smeared by 0.1 eV, and their lifetimes, which would smooth peaks and dips, are left out.", "A reflectance is a flat surface's at normal incidence, and the colour is that of its mirror reflection in daylight. They and ε are means over polarisations. The film is free-standing and has that mean ε, and the sunlight is AM1.5G. The sphere is far smaller than the wavelength, and a value for a range is a mean over photon energy.", "The lowest plasmon is taken as the first energy at which ε₁ rises through zero with an ε₂ under 2, or under 5 if that zero is sharp. The strongest peak of energy loss can lie far higher. Over 8 eV ε₁ often grazes zero, so the plasmon can be many eV wide, and another zero could have counted. Its energy hasn't been tested against measurement."], "values": {"unscreened_plasma_energy_of_free_electrons_eV": 4.69, "least_unscreened_plasma_energy_over_polarisations_eV": 4.25, "polarisation_of_plasmon_and_onset": "along c", "lowest_plasmon_eV": 22.63, "interband_onset_eV": null, "reflectance_percent": {"450 nm": 53, "550 nm": 54, "633 nm": 55, "650 nm": 55}, "permittivity_at_633_nm": {"ε1": 3.8, "ε2": 25}, "interband_ε2": {"0.5 eV": 39, "0.75 eV": 35, "1 eV": 37, "1.25 eV": 37, "1.5 eV": 30, "2 eV": 24, "3 eV": 18, "5 eV": 13}, "colour_CIELAB": {"L*": 78, "a*": 0, "b*": 1, "C*": 1}, "sunlight_absorbed_by_an_opaque_piece_percent": 42, "daylight_through_a_10_nm_film_percent": 19, "width_of_hyperbolic_range_eV": 0.0, "absorption_of_a_small_sphere_in_water_um2_per_um3": {"400 to 700 nm": 11, "700 to 1350 nm": 4.3}, "mean_interband_ε2_from_800_to_2500_nm": 36}, "structure": {"cell": {"a": 6.206, "c": 3.296}, "sites": [["Nb", "2a", 0, 0, 0], ["Nb", "4h", 0.1784, 0.6784, 0.5], ["B", "4g", 0.3946, 0.8946, 0]], "relaxed_in": "r²SCAN", "starting_structure": "a calculated one from the Materials Project"}, "ground_state": {"method": "r²SCAN", "program": "dft", "energy_above_hull_meV_per_atom": 0, "magnetic_order": "none"}, "notes_on_the_results": {"notes": ["The free electrons' plasma energy is 4.69 eV (4.3 across c and 5.5 along c). The plasmon is given for light polarised along c, where the crystal conducts best. That polarisation's ε₁ first rises through zero at 1.53 eV, but with an ε₂ of 21 that is too damped to count as a plasmon. The lowest zero that is sharp, or has little loss, is the plasmon at 22.63 eV.", "For light polarised along c, the ε₂ of the transitions between bands is already over 1 at 0.3 eV, the lowest energy that is looked at, so no onset is given. A clear window, in which it stays under 1 just above the plasmon, is looked for only where the plasmon lies under 5 eV.", "At 633 nm, depending on the polarisation, it reflects 57% across c and 51% along c, a contrast of 6 points.", "The absorption of a small sphere of it in water has no strong, clear peak between 0.5 and 5 eV, but rises to 40 μm² per μm³ by 5 eV. The sphere's plasmon needs ε₁ near −3.5 and a small ε₂.", "From 0.65 eV to 1.53 eV, ε₁ is negative for one polarisation and positive for another, and that is the widest of several such stretches. But to count as hyperbolic it has to be larger in size than ε₂ in both, and no such range is 0.05 eV wide. Within that stretch it comes nearest at 0.95 eV, where ε is 16 + 41i across c and −14 + 36i along c."]}, "run_times": {"this_property": ["r²SCAN single point with independent-particle optics (10 atoms, 448 k-points, 71 empty bands): 29 min on 4 vCPUs (Intel Xeon)."]}}